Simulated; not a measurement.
{"formula": "CsEuPSe4", "space_group": "P2_1/m", "property": "electric field gradients and quadrupole couplings", "method": {"name": "r²SCAN+rVV10", "program": "dft", "known_error": "In our tests on 74 crystals, none a known magnet or with a U, 83 quadrupole couplings lay typically 10% from the measured ones, but small ones can be far off, and in four salts with nearly degenerate d orbitals Fe's Mössbauer splittings were mostly 1.6 to 3 times too large."}, "notes": ["The gradients are for atoms at rest. Vzz is the tensor's principal value of largest size. A coupling is the size of eQVzz/h, for the isotope's tabulated quadrupole moment Q (Stone, IAEA, INDC(NDS)-0833, 2021). A site's number counts its element's sites in the structure's order.", "Spin–orbit coupling is left out, which can move the gradients at and beside Eu. In our tests it moved some heavy elements' by next to nothing, and Bi's in Bi₂Se₃ by over half.", "We haven't compared a gradient at Eu with measurement, so the known error doesn't cover it.", "The gradients are those of the magnetic state, whose order, uneven filling of the orbitals or slight distortion can give a site a gradient or an asymmetry that the structure's symmetry forbids. Where it makes a site's atoms differ, the largest is given. An NQR line leaves out the hyperfine field of that order, which would split it.", "The remaining notes are on the crystal's structure and ground state.", "r²SCAN can make the volume of a compound of divalent Eu 5% too small.", "r²SCAN puts europium's filled 4f states too high, so the real gap may be much wider than r²SCAN's.", "r²SCAN+rVV10 can choose the wrong magnetic order, or give one to a crystal that really has none."], "caution": "Some of these results are doubtful; see the notes after them.", "structure": {"cell": {"a": 6.601, "b": 7.06, "c": 9.856, "beta": 110.82}, "sites": [["Cs", "2e", 0.2116, 0.25, 0.422], ["Eu", "2e", 0.2795, 0.25, 0.9608], ["P", "2e", 0.6815, 0.25, 0.812], ["Se", "2e", 0.8744, 0.25, 0.0471], ["Se", "2e", 0.8841, 0.25, 0.6772], ["Se", "4f", 0.4691, 0.5033, 0.7709]], "relaxed_in": "r²SCAN+rVV10", "starting_structure": "a calculated one from the Open Quantum Materials Database"}, "values": {"sites": {"Cs": {"Vzz_1e21_V_per_m2": 6.08, "asymmetry": 0.88, "Vzz_axis": "at 64° to its shortest bond (to Se)", "isotope": "133Cs", "quadrupole_coupling_size_MHz": 0.504, "highest_NQR_line_MHz": 0.099}, "Eu": {"Vzz_1e21_V_per_m2": -7.82, "asymmetry": 0.41, "isotope": "151Eu", "quadrupole_coupling_size_MHz": 171, "highest_NQR_line_MHz": 49.7}, "P": {"Vzz_1e21_V_per_m2": 0.58, "asymmetry": 0.33}, "Se1": {"Vzz_1e21_V_per_m2": 43.6, "asymmetry": 0.08}, "Se2": {"Vzz_1e21_V_per_m2": 45.9, "asymmetry": 0.13}, "Se3": {"Vzz_1e21_V_per_m2": 44.7, "asymmetry": 0.04}}}, "ground_state": {"method": "r²SCAN+rVV10", "program": "dft", "energy_above_hull_meV_per_atom": 0, "magnetic_order": "antiferromagnetic", "kind_of_order_is_decided_in_this_method": false}, "notes_on_the_results": {"notes": ["Where the asymmetry is near 1, Vzz's sign and axis say little.", "The remaining notes are on the crystal's structure and ground state.", "The magnetic order is undecided, since the lowest states are too close to rank with confidence."]}, "run_times": {"this_property": ["r²SCAN+rVV10 single point with electric field gradients, 2 runs (28 atoms, spin-polarised): 2.6 min (72 k-points) and 4.1 min (120 k-points) on 16 vCPUs (Intel Xeon)."]}}